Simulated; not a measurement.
{"formula": "Ni2FeAl", "space_group": "Fm-3m", "property": "relaxed structure and formation energy", "method": {"name": "r²SCAN", "program": "dft", "known_error": "On magnetic metals in our tests, it missed measured formation enthalpies by 0.08 eV per atom and volumes by 2% on average. Its competing phases and elements may have used any of our builds. Put on one zero, their energies agreed within 0.13 meV per atom in nine of ten, but about one magnetic run in fifty ended in another state."}, "notes": ["A learned potential took the relaxation's first steps, and DFT finished it. No distortion of lower symmetry was looked for, except any that an order of spins or orbitals brings, so the crystal may be unstable against one.", "The hull is built from a list of measured and predicted phases of these elements, in the same method. Most of those were relaxed by a learned potential and then loosely by DFT, which in a few left the potential's cell as it was.", "In our tests the cohesive energies of 22 transition metals missed by 0.4 eV per atom on average, and a compound carries its elements' errors in proportion.", "The states at the Fermi level are averaged over about 0.1 eV.", "Our list of phases has no other structure of this formula, so none was compared.", "r²SCAN puts the magnetic metals Cr, Fe and Co too low in energy beside many of their compounds, so one that has been made can seem unstable, most of all where that element is among its competing phases. In our tests, the formation energies of CoSb, Co₂P, Zr₂Co, HfCo₂, FeGe, FeSi and Cr₃Si lay about 0.1 to 0.2 eV per atom above measured ones, but those of Pt's alloys with Cr or Fe (CrPt₃, FePt, FePt₃ and Fe₃Pt) lay about as far below.", "r²SCAN can give a metal moments that are too large, or that the real one lacks, and can choose the wrong order."], "values": {"formation_energy_eV_per_atom": -0.347, "energy_above_hull_meV_per_atom": 48, "cohesive_energy_eV_per_atom": 4.74, "band_gap_eV": 0.0, "states_at_fermi_level_per_eV_per_atom": 0.96, "unenhanced_sommerfeld_coefficient_mJ_per_K2_per_mol_of_atoms": 2.27, "density_g_per_cm3": 7.17, "volume_Å3_per_atom": 11.6, "magnetic_order": "ferromagnetic", "kind_of_order_is_decided_in_this_method": true, "net_moment_μB_per_formula_unit": 3.76, "dimensions_of_bonding": 3, "is_polar": false, "nearest_neighbours_Å": {"Ni–Al": 2.47, "Ni–Fe": 2.47}, "neighbours": {"Ni": "4 Al at 2.47 Å, 4 Fe at 2.47 Å and 6 Ni at 2.85 Å", "Fe": "8 Ni at 2.47 Å and 6 Al at 2.85 Å", "Al": "8 Ni at 2.47 Å and 6 Fe at 2.85 Å"}, "lowest_mixture_of_other_formulas": [{"formula": "Ni5Al3", "space_group": "Cmmm", "share_of_atoms": 0.667, "formation_energy_eV_per_atom": -0.559, "structure_is_from": "the Materials Project"}, {"formula": "Fe8Ni", "space_group": "I4/mmm", "share_of_atoms": 0.214, "formation_energy_eV_per_atom": -0.044, "structure_is_from": "Alexandria"}, {"formula": "FeNi", "space_group": "P4/mmm", "share_of_atoms": 0.119, "formation_energy_eV_per_atom": -0.105, "structure_is_from": "the Materials Project"}], "energy_above_that_mixture_meV_per_atom": 48}, "structure": {"cell": {"a": 5.704}, "sites": [["Ni", "8c", 0.25, 0.25, 0.25], ["Fe", "4a", 0, 0, 0], ["Al", "4b", 0.5, 0.5, 0.5]], "relaxed_in": "r²SCAN", "before_relaxation": {"source": "a calculated one from the Open Quantum Materials Database", "space_group": "Fm-3m", "cell": {"a": 5.722}, "sites": [["Ni", "8c", 0.25, 0.25, 0.25], ["Fe", "4a", 0, 0, 0], ["Al", "4b", 0.5, 0.5, 0.5]]}}, "notes_on_the_results": {"notes": ["The formation energy is relative to ferromagnetic fcc Ni, ferromagnetic bcc Fe and fcc Al.", "The relaxed crystal is itself among the listed phases, one built by analogy with a form of Co₂FeAl."]}, "run_times": {"relaxation_and_ground_state": ["The learned potential PET-OMat, first guess at the structure, which DFT may not use (4 atoms): 8 s on 4 vCPUs (Intel Xeon).", "r²SCAN single point, 9 runs: from 4 s (4 atoms, 1,024 k-points, light settings) to 40 s (8 atoms, 972 k-points, spin-polarised) on 4 vCPUs (Intel Xeon), summing to 2.1 min.", "r²SCAN single point, 2 runs (16 atoms, spin-polarised): 4 s (256 k-points, light settings) and 60 s (1,728 k-points) on 16 vCPUs.", "r²SCAN relaxation (4 atoms, 9×9×9 k-mesh, spin-polarised, 5 steps): 13 s on 4 vCPUs (Intel Xeon).", "r²SCAN relaxation, 7 runs (spin-polarised): from 6 s (8 atoms, 392 k-points, 2 steps) to 26 s (4 atoms, 6,912 k-points, 5 steps) on 16 vCPUs, summing to 90 s.", "r²SCAN single point with band energies (4 atoms, 6,912 k-points, bands at 145 k-points, spin-polarised): 31 s on 4 vCPUs (Intel Xeon).", "Together these used 53 vCPU-minutes."]}}